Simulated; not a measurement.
{"formula": "Y5CoTe4", "space_group": "I4/m", "property": "effective masses", "method": {"name": "r²SCAN+rVV10 without spin–orbit coupling or phonons, as the bare bands' conductivity masses, averaged over each edge's carriers at 300 K", "program": "The DFT code and BoltzTraP2 26.3.1", "known_error": "We have no test on magnets, whose masses depend strongly on the functional."}, "notes": ["A carrier's mass is the harmonic mean over directions.", "The distance to the next band is the least at one k-point, among the states within 0.1 eV of the edge.", "The masses are averaged over magnetic domains.", "The moments are held in their order, which a real crystal may have lost at 300 K. Another order, even of nearly the same energy, can halve or double a heavy mass.", "The remaining notes are on the crystal's structure and ground state.", "r²SCAN+rVV10 can choose the wrong magnetic order, or give one to a crystal that really has none."], "caution": "Some of these results are doubtful; see the notes after them.", "structure": {"cell": {"a": 9.651, "c": 6.088}, "sites": [["Y", "2a", 0, 0, 0], ["Y", "8h", 0.2475, 0.4113, 0], ["Co", "2b", 0, 0, 0.5], ["Te", "8h", 0.0902, 0.6911, 0]], "relaxed_in": "r²SCAN+rVV10", "starting_structure": "a calculated one from the Alexandria database"}, "values": {"electron_mass_mₑ": 1.4, "electron_masses_by_direction_mₑ": {"in the ab plane": 1.5, "along c": 1.3}, "electron_density_of_states_mass_mₑ": 2.2, "effective_density_of_conduction_states_at_300_K_per_cm3": 8.3e+19, "distance_to_the_next_conduction_band_of_its_spin_eV": 0.13, "hole_mass_mₑ": 2.4, "hole_masses_by_direction_mₑ": {"in the ab plane": 5.2, "along c": 1.2}, "hole_density_of_states_mass_mₑ": 4.6, "effective_density_of_valence_states_at_300_K_per_cm3": 2.5e+20, "distance_to_the_next_valence_band_of_its_spin_eV": 0.15}, "ground_state": {"method": "r²SCAN+rVV10", "program": "dft", "energy_above_hull_meV_per_atom": 41, "magnetic_order": "antiferromagnetic"}, "notes_on_the_results": {"notes": ["The gap of these bands, 0.24 eV, is well under HSE06's, 0.49, but HSE06 can overstate the gaps of such compounds, so either may be the nearer.", "The real crystal may be a metal, without these band edges.", "The magnetic cell is twice as large as the crystal's primitive cell. That folds the bands, so the next band can be the same one, brought from another wavevector.", "The remaining notes are on the crystal's structure and ground state.", "The ground state's band edges weren't searched for again with spin–orbit coupling, so its gap with that may be too wide.", "Calculated moments can open a gap as narrow as this crystal's in one that is really a metal, as r²SCAN's do in TaSe₂, though a real gap may also be wider."]}, "run_times": {"this_property": ["r²SCAN+rVV10 single point with band energies, 6 runs (20 atoms, 75 k-points, spin-polarised): from 33 s (bands at 2 k-points) to 2.8 min (bands at 320 k-points) on 16 vCPUs (AMD EPYC), summing to 11 min.", "BoltzTraP2, band interpolation and Boltzmann transport (20 atoms, 14 bands, 574 irreducible k-points): 6 s on 4 vCPUs (AMD EPYC).", "Together these used 3.0 vCPU-hours."]}}